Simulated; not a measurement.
{"title": "Infrared bands before and after a step. Co-reactant's ligand exchange, on α-cristobalite SiO₂(101) with 4.9 single silanols per nm²: first MoCl₅ binds at O–H and loses Cl as HCl; and in this step NH₃ replaces the grafted group's Cl with NH₂, releasing HCl", "sort": "co-reactant's ligand exchange", "process": "Steps of this sort occur in a co-reactant's half-cycle of atomic layer deposition. These molecules and this surface are one of many combinations that were calculated for comparison, and need not be a working process.", "equation": "O–MoCl₄* + NH₃ → O–MoCl₃(NH₂)* + HCl", "notation": "A star marks what is bound to the surface. The atoms before a grafted atom count the surface's hydrogens that its ligands have taken, and it may be bonded to more.", "surface": "α-cristobalite SiO₂(101) with 4.9 single silanols per nm², carrying the product of O–H* + MoCl₅ → O–MoCl₄* + HCl. Its Mo atom is bonded to one O of the face's own", "molecules": ["MoCl₅, molybdenum pentachloride", "NH₃, ammonia", "HCl, hydrogen chloride"], "series": [{"series": "on several surfaces: first MoCl₅ binds at X–H and loses Cl as HCl; and in this step NH₃ replaces the grafted group's Cl with NH₂, releasing HCl", "what_changes": "the surface", "here": "α-cristobalite SiO₂(101) with 4.9 single silanols per nm²"}, {"series": "on α-cristobalite SiO₂(101) with 4.9 single silanols per nm²: first MCl₅ binds at O–H and loses Cl as HCl; and in this step NH₃ replaces the grafted group's Cl with NH₂, releasing HCl", "what_changes": "the central atom M", "here": "Mo"}, {"series": "on α-cristobalite SiO₂(101) with 4.9 single silanols per nm²: first a precursor of Mo binds at O–H and loses Cl as HCl; and in this step NH₃ replaces the grafted group's Cl with NH₂, releasing HCl", "what_changes": "the rest of the precursor", "here": "MoCl₅"}, {"series": "on α-cristobalite SiO₂(101) with 4.9 single silanols per nm²: first MoCl₅ binds at O–H and loses Cl as HCl; and in this step HY replaces the grafted group's Cl with Y, releasing HCl", "what_changes": "the molecule HY", "here": "NH₃"}], "method": {"structures": "The slab was cut from the bulk crystal, with two sheets of tetrahedra. Its lowest layers are held at the bulk's places, and their cut bonds are capped with H. Its top was annealed with the learned potential PET-MAD-S 1.6, and r²SCAN+rVV10 then chose among several forms. The cell has r²SCAN+rVV10's own lattice constants. A learned potential (or in a few steps a rule) proposed the step's product, and r²SCAN+rVV10 in our DFT code relaxed it and the surface before the step. Lower forms may exist. The periodic cell is 12.86 by 12.86 Å at 99°, with about 10 Å of vacuum along z. For this record each method relaxed all but the 40 held atoms again, in that same cell, by our quasi-Newton optimiser on VASP's forces, to 0.015 eV/Å unless a doubt says otherwise.", "dft": "Plane-wave PAW DFT in VASP 6.6.1, with a cutoff of 520 eV, the Γ point alone, Gaussian smearing of 0.01 eV, a dipole correction, and no spin unless a note says so. A value is r²SCAN+rVV10's unless it names another method.", "vibrations": "Each method's force constants are from central differences of its forces, at ±0.03 Å, or ±0.015 Å for an H on C, N, O, F or another H. Only the atoms whose positions are listed move: the added and the reacting groups, some other groups whose bond to H the step stretches, shortens or turns, and some of the atoms that hold them. The others are held in place, and atoms that a translation of the slab relates share their constants.", "bands": "A band gathers nearby modes with one assignment, and gives their summed intensity and their mean wavenumber, weighted by the intensities of r²SCAN+rVV10's modes. Another method's modes, and those with every moving H replaced by D, are matched by overlap, and left out where that is poor. Modes under 300 cm⁻¹ aren't given, nor the slab's own, nor most that are dark because like groups move out of phase. A band's coupling is the kinetic energy that the held neighbours would have as free masses, as a share of its own. It's stated from 4%, where the band is less sure, and the band is left out from 8%, or from 30% for a ligand's own motion. Some that are given still lie among the slab's own phonons, and would mix with them.", "assignments": "Our code makes the assignments, by each bond's share of the potential energy and the bends' kinetic energies. Shares are rough for bends, and for bonds in a ring or a bridge, so a name with a share under half is unsure too. “On” lists a group's bonded neighbours, and a dash says nothing of a bond's order. Symmetric and antisymmetric compare a bridge's bonds to like atoms, and otherwise the like bonds of the atom that is named first. A skeletal bend changes the directions of the named atom's bonds to heavy atoms. Its share is scaled down above 1100 cm⁻¹, where such motion is mostly recoil. A force constant is the Cartesian one between the bond's two atoms, along the bond, and not a valence one.", "intensities": "An intensity is the usual double-harmonic one, per mole of cells, for only the named directions of the field. The normal one is from the slope of the whole cell's dipole, so it includes the slab's screening, and is that for a field in the vacuum. That slope is found from the forces in fields of ±0.1 V/Å in PBEsol, and otherwise from the displacements. No in-plane one is given for a structure with spin, a gap under 0.5 eV or Born charges that failed our checks, where a band that looks weak may be strong for a field along the surface.", "anharmonicity": "“With anharmonicity” is an estimate for stretches of H, which takes each bond as a Morse oscillator whose exponent is from DFT's forces at ±0.06 Å, with one exponent for all of a carbon's H. It's rough for hydrogen-bonded groups."}, "known_errors": ["Against 27 measured bands of groups on oxides and nitrides, mostly as powders or films, r²SCAN+rVV10's wavenumbers (with anharmonicity for stretches of H, and otherwise harmonic) are a median 1.5% off, or 27 cm⁻¹, with 11 too high. 25 are within 6%, and the worst is 9% off. Of 24 differences of 20 cm⁻¹ or more between like bands, 19 have the right sign, and their median error is 60%. 2 more measured bands couldn't be matched with a calculated one. 1 hadn't finished, and couldn't turn the verdict. That missed our marks, which were a median of 2.5%, nine in ten within 6%, four signs in five, and differences to 50%.", "Intensities weren't checked on surfaces. In 21 measured bands of 8 small gases, r²SCAN+rVV10's are a median 18% off, and lie between 0.7 and 1.6 times the measured ones, which are themselves unsure by 10 to 20%.", "On 10 structures, letting one more shell of atoms move moved the bands above 1200 cm⁻¹ by a median of under 0.1% (at most 0.9%), and moved or split the lower ones by a median 0.7% (at most 7.4%). The former's intensities of over 10 km/mol changed by a median of under 1% (at most 87%).", "On 10 structures, a cutoff of 800 eV with finer grids (or on a metal a finer k-mesh and semicore shells) moved the bands above 1200 cm⁻¹ by a median 0.4% (at most 0.9%), and moved or split the lower ones by a median 0.2% (at most 2.1%). The former's intensities of over 10 km/mol changed by a median 3% (at most 25%).", "Wavenumbers are unscaled, and are for this one structure at rest, with its periodic images moving in phase. Overtones, Fermi resonances, line widths, temperature, other conformers and sites, and coupling to groups that are held are all left out."], "before_the_step": {"moving_atoms": "MoSiOCl₄", "modes_given": "4 of 21", "bands": [{"assignment": "Mo–O stretch of O on Mo and Si", "at": "O98", "share_percent": 54, "mixed_with": "Si–O stretch of O on Mo and Si (45%)", "modes": 1, "harmonic_per_cm": {"r²SCAN+rVV10": 954, "rev-vdW-DF2": 921, "PBEsol": 949}, "normal_intensity_km_per_mol": {"r²SCAN+rVV10": 370, "rev-vdW-DF2": 350, "PBEsol": 380}, "bond_Å": {"r²SCAN+rVV10": 1.791, "rev-vdW-DF2": 1.803, "PBEsol": 1.792}, "force_constant_eV_per_Å2": 28.7}, {"assignment": "antisymmetric Mo–Cl stretch of Cl on Mo", "at": "Cl115 Cl116", "modes": 1, "harmonic_per_cm": {"r²SCAN+rVV10": 434, "rev-vdW-DF2": 423, "PBEsol": 435}, "normal_intensity_km_per_mol": {"r²SCAN+rVV10": 0.3, "rev-vdW-DF2": 0.3, "PBEsol": 0.2}, "bond_Å": {"r²SCAN+rVV10": 2.246, "rev-vdW-DF2": 2.254, "PBEsol": 2.236}, "force_constant_eV_per_Å2": 14.7}, {"assignment": "symmetric Mo–Cl stretch of Cl on Mo", "at": "Cl114 Cl115 Cl116", "modes": 1, "harmonic_per_cm": {"r²SCAN+rVV10": 402, "rev-vdW-DF2": 392, "PBEsol": 404}, "normal_intensity_km_per_mol": {"r²SCAN+rVV10": 20, "rev-vdW-DF2": 18, "PBEsol": 24}, "bond_Å": {"r²SCAN+rVV10": 2.255, "rev-vdW-DF2": 2.262, "PBEsol": 2.244}, "force_constant_eV_per_Å2": 13.9}, {"assignment": "antisymmetric Mo–Cl stretch of Cl on Mo", "at": "Cl114", "coupling_percent": 10, "modes": 1, "harmonic_per_cm": {"r²SCAN+rVV10": 376, "rev-vdW-DF2": 372, "PBEsol": 384}, "normal_intensity_km_per_mol": {"r²SCAN+rVV10": 6.4, "rev-vdW-DF2": 5.8, "PBEsol": 3.8}, "bond_Å": {"r²SCAN+rVV10": 2.293, "rev-vdW-DF2": 2.298, "PBEsol": 2.277}, "force_constant_eV_per_Å2": 11.0}], "strongest_left_out_for_their_coupling": ["Si–O stretch of O on Mo and Si", "skeletal bend at Mo on four Cl and O"], "agreement": "rev-vdW-DF2's wavenumbers lie a mean 2.4% below r²SCAN+rVV10's, and it agrees on the order of 3 of 3 pairs of bands 20 to 200 cm⁻¹ apart. PBEsol's wavenumbers lie a mean 0.6% above r²SCAN+rVV10's, and it agrees on the order of 3 of 3 pairs of bands 20 to 200 cm⁻¹ apart.", "positions_Å": "Si74 1.21 10.54 11.00; O98 1.30 11.22 12.53; Mo112 1.12 11.02 14.30; Cl113 2.69 12.77 14.75; Cl114 -0.40 9.32 14.10; Cl115 2.50 9.65 15.42; Cl116 -0.42 12.27 15.36"}, "after_the_step": {"moving_atoms": "MoSiNH₂OCl₃", "modes_given": "9 of 27", "bands": [{"assignment": "antisymmetric N–H stretch of NH₂ on Mo", "at": "N117", "modes": 1, "harmonic_per_cm": {"r²SCAN+rVV10": 3550, "rev-vdW-DF2": 3429, "PBEsol": 3468}, "with_anharmonicity_per_cm": 3390, "harmonic_with_D_per_cm": 2621, "normal_intensity_km_per_mol": {"r²SCAN+rVV10": 0.1, "rev-vdW-DF2": 0.1, "PBEsol": 0.1}, "bond_Å": {"r²SCAN+rVV10": 1.016, "rev-vdW-DF2": 1.027, "PBEsol": 1.026}, "force_constant_eV_per_Å2": 40.8}, {"assignment": "symmetric N–H stretch of NH₂ on Mo", "at": "N117", "modes": 1, "harmonic_per_cm": {"r²SCAN+rVV10": 3437, "rev-vdW-DF2": 3325, "PBEsol": 3357}, "with_anharmonicity_per_cm": 3277, "harmonic_with_D_per_cm": 2482, "normal_intensity_km_per_mol": {"r²SCAN+rVV10": 0.0, "rev-vdW-DF2": 0.1, "PBEsol": 2.8}, "bond_Å": {"r²SCAN+rVV10": 1.016, "rev-vdW-DF2": 1.027, "PBEsol": 1.026}, "force_constant_eV_per_Å2": 40.8}, {"assignment": "scissor of NH₂ on Mo", "at": "N117", "modes": 1, "harmonic_per_cm": {"r²SCAN+rVV10": 1538, "rev-vdW-DF2": 1499, "PBEsol": 1467}, "harmonic_with_D_per_cm": 1152, "normal_intensity_km_per_mol": {"r²SCAN+rVV10": 0.3, "rev-vdW-DF2": 0.2, "PBEsol": 4.2}}, {"assignment": "Si–O stretch of O on Mo and Si", "at": "O98", "share_percent": 52, "mixed_with": "Mo–O stretch of O on Mo and Si (48%)", "modes": 1, "harmonic_per_cm": {"r²SCAN+rVV10": 970, "rev-vdW-DF2": 937, "PBEsol": 975}, "harmonic_with_D_per_cm": 969, "normal_intensity_km_per_mol": {"r²SCAN+rVV10": 360, "rev-vdW-DF2": 340, "PBEsol": 390}, "bond_Å": {"r²SCAN+rVV10": 1.662, "rev-vdW-DF2": 1.673, "PBEsol": 1.67}, "force_constant_eV_per_Å2": 16.5}, {"assignment": "rock of NH₂ on Mo", "at": "N117", "modes": 1, "harmonic_per_cm": {"r²SCAN+rVV10": 759, "rev-vdW-DF2": 730, "PBEsol": 723}, "harmonic_with_D_per_cm": 577, "normal_intensity_km_per_mol": {"r²SCAN+rVV10": 0.8, "rev-vdW-DF2": 1.0, "PBEsol": 0.4}}, {"assignment": "wag of NH₂ on Mo", "at": "N117", "share_percent": 48, "mixed_with": "Mo–N stretch of NH₂ on Mo (34%)", "coupling_percent": 7, "modes": 1, "harmonic_per_cm": {"r²SCAN+rVV10": 717, "rev-vdW-DF2": 705, "PBEsol": 701}, "normal_intensity_km_per_mol": {"r²SCAN+rVV10": 39, "rev-vdW-DF2": 41, "PBEsol": 19}}, {"assignment": "Mo–N stretch of NH₂ on Mo", "at": "N117", "share_percent": 57, "mixed_with": "wag of NH₂ on Mo (35%)", "modes": 1, "harmonic_per_cm": {"r²SCAN+rVV10": 673, "rev-vdW-DF2": 660, "PBEsol": 653}, "normal_intensity_km_per_mol": {"r²SCAN+rVV10": 30, "rev-vdW-DF2": 17, "PBEsol": 42}, "bond_Å": {"r²SCAN+rVV10": 1.917, "rev-vdW-DF2": 1.927, "PBEsol": 1.911}, "force_constant_eV_per_Å2": 19.6}, {"assignment": "torsion of NH₂ on Mo", "at": "N117", "modes": 1, "harmonic_per_cm": {"r²SCAN+rVV10": 511, "rev-vdW-DF2": 468, "PBEsol": 480}, "harmonic_with_D_per_cm": 363, "normal_intensity_km_per_mol": {"r²SCAN+rVV10": 0.0, "rev-vdW-DF2": 0.0, "PBEsol": 0.0}}, {"assignment": "antisymmetric Mo–Cl stretch of Cl on Mo", "at": "Cl114 Cl116", "modes": 1, "harmonic_per_cm": {"r²SCAN+rVV10": 413, "rev-vdW-DF2": 406, "PBEsol": 414}, "harmonic_with_D_per_cm": 414, "normal_intensity_km_per_mol": {"r²SCAN+rVV10": 0.6, "rev-vdW-DF2": 0.4, "PBEsol": 0.4}, "bond_Å": {"r²SCAN+rVV10": 2.279, "rev-vdW-DF2": 2.28, "PBEsol": 2.265}, "force_constant_eV_per_Å2": 12.7}], "strongest_left_out_for_their_coupling": ["symmetric Mo–Cl stretch of Cl on Mo", "Mo–O stretch of O on Mo and Si", "antisymmetric Mo–Cl stretch of Cl on Mo"], "agreement": "rev-vdW-DF2's wavenumbers lie a mean 3.3% below r²SCAN+rVV10's, and it agrees on the order of 6 of 6 pairs of bands 20 to 200 cm⁻¹ apart. PBEsol's wavenumbers lie a mean 2.7% below r²SCAN+rVV10's, and it agrees on the order of 6 of 6 pairs of bands 20 to 200 cm⁻¹ apart.", "positions_Å": "Si74 1.23 10.55 10.94; O98 1.34 11.27 12.44; Mo112 1.04 10.97 14.19; Cl113 2.55 12.68 14.97; Cl114 2.52 9.43 14.99; Cl116 -0.68 12.25 14.95; N117 -0.23 9.53 14.17; H119 -1.23 9.66 14.21; H120 0.04 8.55 14.28"}, "difference_spectrum": {"about": "r²SCAN+rVV10's harmonic spectrum of the moving groups alone, after the step less before, for a field along the normal, with Gaussian lines 20 cm⁻¹ wide at half height. These are its largest peaks above 1030 cm⁻¹ that come from the bands given, each as the km/mol of one line of the same height. A band that only shifts makes a loss beside a gain, though one of the two can be too low or too weak to be listed. Gases aren't included. Nor are any groups that were held, whose intensities can change by as much or more, as an adsorbate screens or turns them.", "peaks": "none over 1 km/mol", "held_groups": "By PBEsol's forces in fields of ±0.1 V/Å, and with each bond as a local mode, the held bonds' stretches' summed normal intensity goes from 323 to 348 km/mol for 7 O–H."}, "notes": ["The runs before the step had spin. They started from the moments of our DFT code's search for the lowest electronic state, and r²SCAN+rVV10's held the total moment at 1 μB. No other state was tried in VASP.", "The runs after the step had spin. They started from the moments of our DFT code's search for the lowest electronic state, and r²SCAN+rVV10's held the total moment at 1 μB. No other state was tried in VASP.", "Each run's warm-up is at the atoms' fixed density, where VASP warns that the stress and forces aren't correct. Those forces aren't used."], "run_times": ["r²SCAN+rVV10 relaxation in VASP, after a rough warm-up in PBEsol, 2 runs (116 to 118 atoms): 1,636 to 2,418 s each on 32 vCPUs (AMD EPYC).", "r²SCAN+rVV10 force constants and dipole derivatives by finite differences in VASP, after a rough warm-up in PBEsol, 7 runs (116 to 118 atoms): 3,364 to 14,329 s each on 32 vCPUs (AMD EPYC, Intel Xeon).", "rev-vdW-DF2 relaxation in VASP, after a rough warm-up in PBEsol, 2 runs (116 to 118 atoms): 2,432 to 3,365 s each on 16 vCPUs (AMD EPYC).", "rev-vdW-DF2 force constants and dipole derivatives by finite differences in VASP, after a rough warm-up in PBEsol, 5 runs (116 to 118 atoms): 2,133 to 13,532 s each on 16 vCPUs (AMD EPYC).", "PBEsol relaxation in VASP, after a rough warm-up in PBEsol, 2 runs (116 to 118 atoms): 2,756 to 3,630 s each on 16 vCPUs (AMD EPYC).", "PBEsol force constants and dipole derivatives by finite differences in VASP, after a rough warm-up in PBEsol, 5 runs (116 to 118 atoms): 1,588 to 8,135 s each on 16 vCPUs (AMD EPYC, Intel Xeon).", "PBEsol forces in two fields along the normal in VASP, after a rough warm-up in PBEsol, 2 runs (116 to 118 atoms): 891 to 2,369 s each on 16 vCPUs (Intel Xeon)."]}